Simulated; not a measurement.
{"formula": "Tl2ScInF6", "space_group": "R-3", "property": "Bader charges", "method": {"name": "r²SCAN, with Bader's analysis of the density", "program": "our DFT code", "known_error": "In our tests on over 100 crystals, our DFT code's and VASP's mean charges of an element differed by 0.01 e in the median, and by about 0.3 e at most, in perchlorates, where our DFT code's match a calculation with all the electrons."}, "notes": ["A Bader charge is not an oxidation state: in a salt it's usually smaller, and in an alloy it also counts how the atoms share the space.", "Our own script averages the atoms' charges, and gives any maximum of the density on a bond between two like atoms of a non-metal or metalloid to those atoms.", "The values leave out spin–orbit coupling.", "The remaining notes are on the crystal's structure and ground state.", "The gap of a halide in r²SCAN is typically 25 to 35% too narrow, by our tests.", "With spin–orbit coupling a gap in r²SCAN is usually too narrow, so it needn't be nearer the real one than the gap without."], "values": {"mean_charges_e": {"Tl": 0.86, "Sc": 2.23, "In": 0.97, "F": -0.82}, "mean_basin_volumes_Å3": {"Tl": 29.4, "Sc": 8.1, "In": 25.8, "F": 15.4}}, "structure": {"cell": {"a": 6.652, "c": 14.488}, "sites": [["Tl", "6c", 0, 0, 0.2462], ["Sc", "3a", 0, 0, 0], ["In", "3b", 0, 0, 0.5], ["F", "18f", 0.0463, 0.2646, 0.0829]], "relaxed_in": "r²SCAN", "starting_structure": "a calculated one from the Alexandria database"}, "ground_state": {"method": "r²SCAN", "program": "our DFT code", "energy_above_hull_meV_per_atom": 53, "magnetic_order": "none"}, "run_times": {"this_property": ["Our DFT code, r²SCAN single point with Bader charges (10 atoms, 6×6×6 k-mesh): 14 s on 4 vCPUs (Intel Xeon)."]}}